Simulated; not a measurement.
{"fragment": "AlH(CH3)Cl", "formula": "AlCH4Cl", "face": "Al₃Sc(111)", "about": "Part of a network of reactions for the thermal atomic layer deposition of Al3Sc on itself. The slab was cut from the crystal at rev-vdW-DF2's lattice (a = 4.094 Å), and is 7.3 Å thick, with its lowest 50% of atoms held and Al and Sc outermost. In rev-vdW-DF2 it had the lowest surface energy of 9 endings of 5 low-index faces that aren't polar, each in its smallest cell, at chemical potentials midway between those of the film's equilibria with its two neighbouring solids. In rev-vdW-DF2's tests of this slab with Cl, CO and an adatom, a finer k-mesh than the energies' moved an energy of adsorption by up to 0.03 eV (2.3%), a wider cell (where the site was the same) by 0.04 eV (2.8%), and more held layers by 0.11 eV (7.6%), where the percentages are of those energies' mean size.", "method": "Plane-wave PAW DFT. rev-vdW-DF2 made the structures and vibrations, from starts that learned potentials proposed, and r²SCAN+rVV10, optB88-vdW and RPBE are single points on those structures. optB88-vdW is close kin to rev-vdW-DF2, so their agreement shows little, and RPBE has no dispersion, so it binds large fragments too weakly. A star marks what is adsorbed. Each fragment is alone in its cell on a clean face, where a film that grows is crowded and rough. Energies are electronic, with no zero-point energy unless they say so. The slab is Al48Sc16, with its lowest 32 atoms held, in a cell of 1.16 nm² by 25 Å, with a dipole correction. Its k-mesh is 2×2 shifted for structures and 3×3 shifted for energies, which are extrapolated from a Gaussian smearing of 0.2 eV. Each energy had a search for lower electronic states. rev-vdW-DF2's also tested for a magnet, and the other methods have spin only where it found one. Free molecules and solids were relaxed in rev-vdW-DF2 too, in cells and meshes of their own, and each method has one cutoff for them and the slab. Atoms count as bonded within 1.22 times the sum of their covalent radii plus 0.1 Å, and hollows of different stacking aren't told apart. Wavenumbers are with the slab held still, so by the reduced mass the stretch of a bond to one of its atoms is too low, by up to about half where that atom is much the lighter.", "search": "The learned potential PET-MAD relaxed 112 starts, which were made by docking it at random sites. It then tried 64 changes to the lowest. Another learned potential relaxed 144 more starts. DFT relaxed 5 of the proposed structures.", "known_errors": ["Against 9 binding energies of H, O and small molecules on Ru, Rh and Ir, derived from measurements, the mean absolute error was 0.33 eV (29% of the mean size) in rev-vdW-DF2, 0.49 (43%) in r²SCAN+rVV10, 0.33 (29%) in optB88-vdW and 0.29 (25%) in RPBE. In rev-vdW-DF2, all of them were too strong. RPBE's error is mostly that of NH₃ and two alkanes, which it binds too weakly or not at all. In rev-vdW-DF2, 7 differences between them of over 0.2 eV (0.61 on average) were 25% off, and 100% had the right sign. So rev-vdW-DF2 missed our pass mark (0.2 eV and 25%, with differences under 50% off and 85% right in sign). Trends between faces are barely tested. No measured case had a halogen, a precursor or a large ligand, or was on Mo or a compound.", "In all 26 whole reactions that were checked against tabulated enthalpies (of metal halides, carbonyls and RuO₄), all four methods put the way from the gaseous precursor to the film too far uphill, by a mean 1.6 to 1.9 eV a molecule (47% to 57% of the mean size). Their spread doesn't show this error, and how it's shared among the steps is unknown.", "A random 75 early fragments were searched again, about three times as hard and from another seed. In rev-vdW-DF2 that found a state over 0.1 eV lower (3% of a mean formation energy) in 6 of them, by at most 0.8 eV. The larger ones among them had had about 50 to 65 starts on PET-MAD, where later ones have 112."], "first_starts_that_became_something_else_on_PET-MAD": {"Al(CH3)Cl* + H*": 6, "AlH(CH3)* + Cl*": 3, "AlHCl* + CH3*": 3, "Al* + CH3* + Cl* + H*": 1}, "adsorption_energy_eV": {"reaction": "AlH(CH3)Cl(g) → AlH(CH3)Cl*", "rev-vdW-DF2": -1.71, "r²SCAN+rVV10": -1.87, "optB88-vdW": -1.71, "RPBE": -1.02, "range": "0.85 eV, 54% of their mean size (0.16 eV without RPBE)", "signs": "agree"}, "formation_energy_eV": {"reaction": "Al(solid) + CH4(g) + HCl(g) → AlH(CH3)Cl* + 0.5 H2(g)", "rev-vdW-DF2": -1.73, "r²SCAN+rVV10": -1.82, "optB88-vdW": -1.95, "RPBE": -1.01, "range": "0.94 eV, 58% of their mean size (0.22 eV without RPBE)", "signs": "agree"}, "desorption": {"about": "Whole, by detailed balance with an ideal gas, assuming that every collision sticks with no barrier, on 15 sites a nm². It may react sooner. The adsorbate's atoms vibrate harmonically on a rigid slab, with imaginary modes and those under 50 cm⁻¹ raised to that, which understates the entropy of what is loosely bound.", "°C": [200, 300, 400], "rev-vdW-DF2_zero_point_change_on_adsorbing_eV": 0.03, "free_energy_of_adsorption_at_10_Pa_eV": {"rev-vdW-DF2": [-0.39, -0.13, 0.13], "r²SCAN+rVV10": [-0.56, -0.29, -0.03], "optB88-vdW": [-0.4, -0.14, 0.12], "RPBE": [0.3, 0.56, 0.82]}, "log10_rate_constant_per_s": {"rev-vdW-DF2": [-0.2, 2.8, 4.9], "r²SCAN+rVV10": [-2.0, 1.3, 3.6], "optB88-vdW": [-0.3, 2.7, 4.8], "RPBE": [7.1, 8.8, 10.0], "range": [9.1, 7.5, 6.4], "range_without_RPBE": [1.8, 1.5, 1.3]}}, "in_rev-vdW-DF2": {"bonded": "Al to 2 Al and 1 Sc; Cl to 1 Sc; H to 1 Al", "bonds_to_the_slab_Å": {"Al1–Al(s)": [2.64, 2.83], "Al1–Sc(s)": [3.1], "Cl6–Sc(s)": [2.61], "H7–Al(s)": [1.79]}, "own_bonds_Å": {"Al1–C2": 1.96, "C2–H3": 1.1, "C2–H4": 1.1, "C2–H5": 1.1, "Al1–Cl6": 2.26, "Al1–H7": 1.74}, "bader_charge_e": "not given, as its basins were doubtful", "work_function_eV": {"clean": 4.43, "with_it": 4.46}, "d_band_centre_of_the_bonded_atoms_when_clean_eV": 1.95, "largest_move_of_a_slab_atom_Å": 0.17, "wavenumbers_cm-1": "47 64 75 97 110 156 165 213 343 498 624 630 663 1096 1163 1253 1394 1398 2933 3015 3018", "poses_and_their_eV_above_it_on_the_structures_mesh": [["Al to 2 Al and 1 Sc; Cl to 1 Sc; H to 1 Al", 0.0], ["Al to 2 Al and 1 Sc; Cl to 1 Sc; H to 1 Al and 1 Sc", 0.0], ["Al to 2 Al and 1 Sc; Cl to 1 Al; H to 1 Sc", 0.01]], "structure_Å": "Al1 0.00 0.00 2.18; C2 -1.11 -0.21 3.78; H3 -0.62 0.24 4.66; H4 -1.26 -1.28 4.00; H5 -2.09 0.25 3.65; Cl6 2.12 -0.69 2.57; H7 0.18 1.68 1.76; Sc(s) 1.98 -0.87 -0.03; Al(s) -0.93 -0.94 -0.11; Al(s) 0.57 1.71 0.01"}, "doubts": ["Some of these results are doubtful; see the notes after them."], "notes_on_the_results": {"doubts": ["In DFT 1 of its 5 starts didn't stay whole, and the lowest of those became AlH(CH3)* + Cl*, so this minimum may be a high and short-lived one, whose energy is no guide to how strongly the face binds it."]}, "run_times": ["a search for a fragment's poses with the learned potential PET-MAD (71 atoms): 476 s on 16 vCPUs (AMD EPYC).", "relaxations with a learned potential, and not DFT (71 atoms): 21 s on one shared H100.", "rev-vdW-DF2 relaxation of a slab, 6 runs (64 to 71 atoms): 17 to 137 s each on 16 vCPUs (AMD EPYC).", "rev-vdW-DF2 single point on a slab, with a search for lower electronic states, 3 runs (64 to 71 atoms): 14 to 211 s each on 16 vCPUs (AMD EPYC).", "r²SCAN+rVV10 single point on a slab, with a search for lower electronic states, 2 runs (64 to 71 atoms): 59 to 108 s each on 16 vCPUs (AMD EPYC).", "optB88-vdW single point on a slab, with a search for lower electronic states, 2 runs (64 to 71 atoms): 23 to 42 s each on 16 vCPUs (AMD EPYC).", "RPBE single point on a slab, with a search for lower electronic states, 2 runs (64 to 71 atoms): 12 to 36 s each on 16 vCPUs (AMD EPYC).", "rev-vdW-DF2 force constants of an adsorbate by finite differences in the DFT code, 2 runs (71 atoms): 246 to 289 s each on 16 vCPUs (AMD EPYC)."]}